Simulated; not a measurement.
{"formula": "Rb2CuAuBr2Cl4", "space_group": "I4/mmm", "property": "orbital make-up of the electronic states", "method": {"name": "r²SCAN+rVV10, with Löwdin's projections of the states", "program": "our DFT code", "known_error": "In our tests on 61 crystals, our DFT code and VASP agreed within 0.05 eV on a centre and 1 point on a share nine times in ten, but another choice of orbitals often changes a share by 10 to 60% of itself, and typically moves a centre by 0.1 eV, or by 0.3 for an early metal's d and 0.7 for a metal's p."}, "notes": ["Our DFT code projects the states on free atoms' orbitals, made orthogonal by Löwdin's method, and our own script averages over energy, so counts and shares are approximate.", "A shell's centre is the mean energy of the middle 80% of its filled states, over all its element's atoms, and its marks are the means around their 10% and 90% points. Its count includes its share of the bonds, so a formally empty shell has one too.", "Energies are from the valence-band top, and states are counted down to −12 eV, or −17 for Rb 4p, Br 4p and Cl 3p. A shell may have gaps between its marks, so its centre is a mean and needn't be a level. Weight in a distant band can pull a mark far out, and the centre too.", "The shares of the highest filled and the lowest empty state are means over any states that are degenerate with them. Those within 0.3 eV can differ, since a flatter band nearby can outweigh that state.", "The rest of the states lies in shells that aren't named, such as most elements' outer s, or in no orbital, as between the atoms. Most metals' empty p shells aren't projected on, so their neighbours' counts and shares take in part of that weight.", "These states are calculated without spin–orbit coupling, which would split Au 5d, Br 4p and Rb 4p.", "The remaining notes are on the crystal's structure and ground state.", "r²SCAN binds monovalent Cu in halides too weakly against divalent Cu and the metal, by 0.3 to 0.5 eV for each Cu atom in our tests against measurement. So it makes the real CuCl, CuBr and CuI unstable, and halides with less Cu too stable.", "r²SCAN+rVV10 puts Cu's and Ag's filled d levels too high, so such a compound's gap is typically 1 to 2 eV too narrow, and can close."], "values": {"filled_shells": {"Rb 4p": {"electrons_per_atom": 6.0, "centre_eV": -10.2, "lower_mark_eV": -10.2, "upper_mark_eV": -10.2}, "Cu 3d": {"electrons_per_atom": 9.6, "centre_eV": -1.83, "lower_mark_eV": -3.6, "upper_mark_eV": -1.0}, "Au 5d": {"electrons_per_atom": 9.2, "centre_eV": -4.27, "lower_mark_eV": -6.3, "upper_mark_eV": -1.8}, "Br 4p": {"electrons_per_atom": 5.6, "centre_eV": -2.38, "lower_mark_eV": -4.4, "upper_mark_eV": -1.2}, "Cl 3p": {"electrons_per_atom": 5.5, "centre_eV": -3.19, "lower_mark_eV": -5.8, "upper_mark_eV": -1.7}}, "shares_within_0.3_eV_of_the_valence_band_top_percent": {"Cu 3d": 41, "Br 4p": 24, "Cl 3p": 15, "Au 5d": 6, "the rest": 13}, "shares_within_0.3_eV_of_the_conduction_band_bottom_percent": {"Cl 3p": 49, "Au 5d": 28, "Cu 3d": 9, "Br 4p": 8, "the rest": 5}, "shares_of_the_highest_filled_state_percent": {"Cu 3d": 42, "Br 4p": 28, "Cl 3p": 15, "Au 5d": 5, "the rest": 11}, "shares_of_the_lowest_empty_state_percent": {"Cl 3p": 55, "Au 5d": 34, "Br 4p": 5, "the rest": 6}}, "structure": {"cell": {"a": 7.037, "c": 10.911}, "sites": [["Rb", "4d", 0, 0.5, 0.25], ["Cu", "2a", 0, 0, 0], ["Au", "2b", 0, 0, 0.5], ["Br", "4e", 0, 0, 0.2138], ["Cl", "8h", 0.262, 0.262, 0]], "relaxed_in": "r²SCAN+rVV10", "starting_structure": "a calculated one from the Open Quantum Materials Database"}, "ground_state": {"method": "r²SCAN+rVV10", "program": "our DFT code", "energy_above_hull_meV_per_atom": 30, "magnetic_order": "none"}, "notes_on_the_results": {"notes": ["The highest energy at which Rb 4p holds most of the states is −10.16 eV, and the next band begins 3.20 eV above that."]}, "run_times": {"this_property": ["Our DFT code, r²SCAN+rVV10 single point with density of states (10 atoms, 6×6×6 k-mesh, 10×10×10 k-mesh for the density of states): 32 s on 16 vCPUs (Intel Xeon)."]}}